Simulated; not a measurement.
{"formula": "Na2PuSnCl8", "space_group": "P2/m", "property": "magnetic ground state among collinear orders", "method": {"name": "r²SCAN+rVV10", "program": "dft", "known_error": "On compounds of Ce, Yb and the actinides in our tests, it told rightly whether a magnet has a net moment or is an antiferromagnet in 29 of 41, and gave moments to 30 of 43 that have no magnetic order."}, "notes": ["The moments are spins alone, and a site's is that within a sphere whose radius is about 0.4 of its atom's shortest bond.", "The values with spin–orbit coupling rest on a further run, with no atom moved and the spins started along c. All the others leave it out. A small change in an actinide's spin doesn't show that the coupling matters little.", "A partly filled 5f shell has several states in r²SCAN, and a calculation can end in one that is up to 0.1 eV per atom above the lowest, with another gap and another ranking of the magnetic orders.", "The moments on plutonium are the spins alone, without the orbital moment, which opposes the spin and is usually as large or larger. The real moments on plutonium, and their order, may be quite different, or they may vanish. With five 5f electrons plutonium's real moment is about 1 μB at most, and with six it is zero, so a larger spin here doesn't mean a larger real moment.", "r²SCAN puts the filled 5f levels of plutonium too high and the empty ones too low, so the real gap may be much wider than r²SCAN's, as it was by 1.5 to 2 eV in our tests of three dioxides."], "caution": "Some of these results are doubtful; see the notes after them.", "structure": {"cell": {"a": 6.174, "b": 8.402, "c": 6.348, "beta": 92.06}, "sites": [["Na", "2i", 0, 0.255, 0], ["Pu", "1g", 0.5, 0, 0.5], ["Sn", "1h", 0.5, 0.5, 0.5], ["Cl", "2m", 0.2393, 0, 0.166], ["Cl", "2n", 0.2373, 0.5, 0.1627], ["Cl", "4o", 0.2684, 0.2397, 0.6506]], "relaxed_in": "r²SCAN+rVV10", "starting_structure": "a calculated one from the Alexandria database"}, "values": {"magnetic_order": "antiferromagnetic", "kind_of_order_is_decided_in_this_method": true, "net_moment_μB_per_formula_unit": 0.0, "site_moments_μB": {"Pu": [4.21, -4.21]}, "with_spin_orbit": {"sizes_of_spin_moments_μB": {"Pu": 3.96}}, "without_it_on_the_same_k_points": {"sizes_of_spin_moments_μB": {"Pu": 4.2}}, "list_of_orders": [{"order": "the ground state's order (spins opposed in none of the Pu–Pu pairs at 6.17 Å, all at 6.35 Å and all at 8.40 Å)", "energy_meV_per_magnetic_atom": -19.5}, {"order": "spins opposed in all of the Pu–Pu pairs at 6.17 Å, none at 6.35 Å and all at 8.40 Å", "energy_meV_per_magnetic_atom": -18.9}, {"order": "spins opposed in none of the Pu–Pu pairs at 6.17 Å, none at 6.35 Å and all at 8.40 Å", "energy_meV_per_magnetic_atom": -15.1}, {"order": "spins opposed in all of the Pu–Pu pairs at 6.17 Å, all at 6.35 Å and all at 8.40 Å", "energy_meV_per_magnetic_atom": -14.6}, {"order": "parallel spins", "energy_meV_per_magnetic_atom": 0}]}, "ground_state": {"method": "r²SCAN+rVV10", "program": "dft", "energy_above_hull_meV_per_atom": 94}, "notes_on_the_results": {"notes": ["By their coarse meshes of k-points, the list's energies can be several meV off.", "Spins are parallel out to 6.17 Å, and opposed in all of the Pu–Pu pairs at 6.35 Å and in all at 8.40 Å. The spins form alternating (011) layers, 5.1 Å apart. With its spins parallel, the net moment is 4.08 μB per formula unit, which counts the spin outside the spheres too.", "This is the lowest state found from eight collinear starts. The list's distances and energies, per Pu, are from rougher runs with fewer k-points, on the structure relaxed from parallel spins. With the full k-points, and relaxed only where that promised a gain, this state lies 19.1 meV per Pu below parallel spins. Relaxing this order promised next to no gain, so its structure is the one to which the parallel start relaxed. The list leaves out further states, from −3.0 up."]}}